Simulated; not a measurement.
{"formula": "Y2MgAg", "space_group": "P4/mmm", "property": "relaxed structure and formation energy", "method": {"name": "r²SCAN", "program": "dft", "known_error": "On alloys and other crystals with few anions or none in our tests, it missed measured formation enthalpies by 0.05 eV per atom and volumes by 1.5% on average. Its competing phases and elements may have used any of our builds. Put on one zero, their energies agreed within 0.13 meV per atom in nine of ten, but about one magnetic run in fifty ended in another state."}, "notes": ["A learned potential took the relaxation's first steps, and DFT finished it. No distortion of lower symmetry was looked for, except any that an order of spins or orbitals brings, so the crystal may be unstable against one.", "The hull is built from a list of measured and predicted phases of these elements, in the same method. Most of those were relaxed by a learned potential and then loosely by DFT, which in a few left the potential's cell as it was.", "In our tests the cohesive energies of 22 transition metals missed by 0.4 eV per atom on average, and a compound carries its elements' errors in proportion.", "The states at the Fermi level are averaged over about 0.1 eV.", "The formation energy is relative to hcp Y (ferromagnetic in r²SCAN, unlike the real metal; the moments lower that metal by about 40 meV per Y atom), hcp Mg and fcc Ag.", "Our list of phases has no other structure of this formula, so none was compared."], "values": {"formation_energy_eV_per_atom": -0.204, "energy_above_hull_meV_per_atom": 14, "cohesive_energy_eV_per_atom": 3.41, "band_gap_eV": 0.0, "states_at_fermi_level_per_eV_per_atom": 0.91, "unenhanced_sommerfeld_coefficient_mJ_per_K2_per_mol_of_atoms": 2.15, "density_g_per_cm3": 5.02, "volume_Å3_per_atom": 25.62, "magnetic_order": "none", "dimensions_of_bonding": 3, "is_polar": false, "nearest_neighbours_Å": {"Y–Ag": 3.16, "Y–Mg": 3.28}, "neighbours": {"Y": "4 Ag at 3.16 Å, 4 Mg at 3.28 Å and 5 Y (1 at 3.49 and 4 at 3.72 Å)", "Mg": "8 Y at 3.28 Å and 2 Ag at 3.70 Å", "Ag": "8 Y at 3.16 Å and 2 Mg at 3.70 Å"}, "shortest_distances_of_other_pairs_Å": {"Mg–Mg": 3.72, "Ag–Ag": 3.72}, "lowest_mixture_of_other_formulas": [{"formula": "YAg", "space_group": "Pm-3m", "share_of_atoms": 0.5, "formation_energy_eV_per_atom": -0.323, "structure_is_from": "the Materials Project"}, {"formula": "YMg", "space_group": "Pm-3m", "share_of_atoms": 0.5, "formation_energy_eV_per_atom": -0.112, "structure_is_from": "the Materials Project"}], "energy_above_that_mixture_meV_per_atom": 14}, "structure": {"cell": {"a": 3.721, "c": 7.399}, "sites": [["Y", "2g", 0, 0, 0.2643], ["Mg", "1c", 0.5, 0.5, 0], ["Ag", "1d", 0.5, 0.5, 0.5]], "relaxed_in": "r²SCAN", "before_relaxation": {"source": "a calculated one from the Alexandria database", "space_group": "P4/mmm", "cell": {"a": 3.735, "c": 7.348}, "sites": [["Y", "2g", 0, 0, 0.259], ["Mg", "1c", 0.5, 0.5, 0], ["Ag", "1d", 0.5, 0.5, 0.5]]}}, "notes_on_the_results": {"notes": ["The relaxed crystal is itself among the listed phases, one from Alexandria.", "No lower state came from starting with parallel or opposed spins. The first, coarse run had moments, which died in the relaxation."]}, "run_times": {"relaxation_and_ground_state": ["The learned potential PET-MAD, first guess at the structure, which DFT may not use (4 atoms): 22 s on 4 vCPUs (Intel Xeon).", "r²SCAN single point, 11 runs: from 5 s (4 atoms, 294 k-points, light settings) to 18 s (8 atoms, 196 k-points, spin-polarised, light settings) on 4 vCPUs (AMD EPYC), summing to 1.7 min.", "r²SCAN relaxation, 2 runs (4 atoms, 384 k-points, spin-polarised, 6 steps): 20 to 21 s each on 4 vCPUs (AMD EPYC).", "r²SCAN relaxation (4 atoms, 1,944 k-points, 5 steps): 10 s on 16 vCPUs (AMD EPYC).", "r²SCAN single point with band energies (4 atoms, 432 k-points, bands at 205 k-points): 8 s on 4 vCPUs (AMD EPYC).", "Together these used 14 vCPU-minutes."]}}